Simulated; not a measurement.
{"material": "amorphous Si₀.₇Al₀.₃O₀.₇₄N₀.₇₄ on SiGe₃", "family": "amorphous insulators on silicon, germanium and other cubic channels", "design": {"channel": "SiGe3", "host": "Si", "guest": "Al", "share": 0.3, "nitrogen": 0.5}, "what": "one periodic stack of amorphous Si₀.₇Al₀.₃O₀.₇₄N₀.₇₄ and SiGe₃(001), with two interfaces", "formula": "Al19Ge64N53O53Si68", "method": "A stack is periodic, with two abrupt interfaces on SiGe₃(001), and has no native oxide, interlayer, hydrogen or fixed charge. The insulator has just enough extra anions to take the electrons of the faces' cut bonds. The channel is an unstrained, ordered cell of eight atoms, and not a random alloy. The insulator was melted and quenched between the faces by the learned potential PET-MAD, with every mass set to 25 u, under restraints that keep the channel whole, its back bonds free of anions, the anions apart and the film unpolarised. Then r²SCAN relaxed it for up to about eight steps at one k-point, with the channel's inner planes held, and lined up the two sides by the potentials at their atoms. The insulator's edges are medians over 6 cells of the glass alone, which PET-MAD quenched and r²SCAN relaxed. They are from PBE0 with 1/ε∞ of exact exchange, in one snapshot of PET-MAD's zero-point and 300 K vibrations. The channel's edges are HSE06's at r²SCAN's lattice, with the valence edge raised as spin–orbit coupling raises r²SCAN's. The code is our DFT code, but for the channel's lattice and spin–orbit shift and the glass's ε∞, which are VASP's.", "check_against_measurements": {"summary": "This method failed its check, against internal photoemission from one group on 12 channels and photoemission from seven groups on silicon. Between channels, a change in the insulator's conduction edge over the channel's valence edge was 0.68 eV off (root mean square), where 0.5 was allowed and predicting no change gives 0.70. A change of insulator was 0.69 eV off for electrons, against 0.64, and 0.87 for holes, against 0.92. Without silica, both were about twice as far off as predicting no change. Against internal photoemission, the conduction edges of insulators other than silica lay 0.5 eV too low on silicon, on average, and 0.5 eV too high on germanium. Barriers for holes were 0.7 eV too high on average, and Al₂O₃'s and HfO₂'s on silicon 0.9 to 2.3 eV too high. Nine of the alloy channels weren't compared, SiGe among them. The channel's gap, which the barrier for electrons subtracts, is unchecked, as are the density, the permittivity and the bonds.", "properties": {}}, "caveats": ["The potential feels no long-range field, and it sets where the ions near the interface end up, and so the interface's dipole. Melting eight pairs again in r²SCAN moved their mean barriers by up to 0.7 eV, and the standard errors leave that out.", "A stack has a gap if r²SCAN gives it over 0.3 eV at its one k-point. The others are averaged in, and the mean is unsound if they are the majority.", "By our own rule, a cell is partly crystallised if its cations' strongest Bragg peak is over half a perfect crystal's. Glassy ones have 0.15 to 0.4 of it, and some lie between.", "The hybrid's gaps of these glasses can miss those of real films by about 2 eV either way. Silica's is 9.9 eV against a measured 8.9 (Afanas'ev and Stesmans, 2000)."], "this_stack": {"electron_barrier_ev": null, "hole_barrier_ev": null, "r2scan_gap_at_one_k_point_ev": 0.015}, "mean_of_all_stacks": {"electron_barrier_ev": null, "hole_barrier_ev": null, "percent_with_a_gap": 20.0}, "partly_crystallised": false, "strongest_bragg_peak_of_the_cations": 0.216, "mean_atom_of_the_channel_faces": {"bonds_to_insulator_anions": 1.812, "bonds_to_insulator_cations": 0.188, "bonds_along_the_face": 0.125, "share_with_under_four_bonds": 0.062}, "largest_force_left_ev_angstrom": 0.096, "quench_ps": 14.1, "structure_from_learned_potential": {"lattice_angstrom": [[11.229, 0.0, 0.0], [0.0, 11.229, 0.0], [0.0, 0.0, 33.408]], "sites_fractional": [["Ge", 0.0595, 0.036, 0.4212], ["Ge", 0.217, 0.2037, 0.4124], ["Ge", 0.9953, 0.4987, 0.4124], ["Ge", 0.1898, 0.7092, 0.4292], ["Ge", 0.5727, 0.0648, 0.4322], ["Ge", 0.7751, 0.2845, 0.4136], ["Ge", 0.5046, 0.496, 0.409], ["Ge", 0.7681, 0.7522, 0.4119], ["Ge", 0.3922, 0.1147, 0.3819], ["Ge", 0.3582, 0.6338, 0.3821], ["Ge", 0.8894, 0.1249, 0.3793], ["Ge", 0.8795, 0.6239, 0.3689], ["Si", 0.1277, 0.3692, 0.3746], ["Si", 0.1363, 0.8736, 0.3806], ["Si", 0.6363, 0.3802, 0.3705], ["Si", 0.6306, 0.8936, 0.3826], ["Si", 0.2594, 0.9943, 0.3382], ["Si", 0.2515, 0.4982, 0.3368], ["Si", 0.7545, 0.0023, 0.3382], ["Si", 0.7519, 0.5036, 0.3315], ["Ge", 0.0022, 0.2506, 0.3343], ["Ge", 0.0091, 0.7605, 0.3354], ["Ge", 0.5004, 0.2493, 0.3364], ["Ge", 0.5014, 0.7593, 0.3405], ["Ge", 0.1264, 0.1236, 0.2941], ["Ge", 0.3736, 0.3764, 0.2941], ["Ge", 0.1264, 0.6236, 0.2941], ["Ge", 0.3736, 0.8764, 0.2941], ["Ge", 0.6264, 0.1236, 0.2941], ["Ge", 0.8736, 0.3764, 0.2941], ["Ge", 0.6264, 0.6236, 0.2941], ["Ge", 0.8736, 0.8764, 0.2941], ["Ge", 0.0014, 0.9986, 0.2512], ["Ge", 0.2486, 0.2514, 0.2512], ["Ge", 0.0014, 0.4986, 0.2512], ["Ge", 0.2486, 0.7514, 0.2512], ["Ge", 0.5014, 0.9986, 0.2512], ["Ge", 0.7486, 0.2514, 0.2512], ["Ge", 0.5014, 0.4986, 0.2512], ["Ge", 0.7486, 0.7514, 0.2512], ["Ge", 0.3736, 0.1236, 0.2091], ["Ge", 0.3736, 0.6236, 0.2091], ["Ge", 0.8736, 0.1236, 0.2091], ["Ge", 0.8736, 0.6236, 0.2091], ["Si", 0.1264, 0.3764, 0.2091], ["Si", 0.1264, 0.8764, 0.2091], ["Si", 0.6264, 0.3764, 0.2091], ["Si", 0.6264, 0.8764, 0.2091], ["Si", 0.2486, 0.9986, 0.1681], ["Si", 0.2486, 0.4986, 0.1681], ["Si", 0.7486, 0.9986, 0.1681], ["Si", 0.7486, 0.4986, 0.1681], ["Ge", 0.0014, 0.2514, 0.1681], ["Ge", 0.0014, 0.7514, 0.1681], ["Ge", 0.5014, 0.2514, 0.1681], ["Ge", 0.5014, 0.7514, 0.1681], ["Ge", 0.1264, 0.1236, 0.126], ["Ge", 0.3736, 0.3764, 0.126], ["Ge", 0.1264, 0.6236, 0.126], ["Ge", 0.3736, 0.8764, 0.126], ["Ge", 0.6264, 0.1236, 0.126], ["Ge", 0.8736, 0.3764, 0.126], ["Ge", 0.6264, 0.6236, 0.126], ["Ge", 0.8736, 0.8764, 0.126], ["Ge", 0.0067, 0.9954, 0.0798], ["Ge", 0.2434, 0.2543, 0.0811], ["Ge", 0.9987, 0.5022, 0.0828], ["Ge", 0.2559, 0.7475, 0.0814], ["Ge", 0.4891, 0.0061, 0.0829], ["Ge", 0.7435, 0.2597, 0.0832], ["Ge", 0.4965, 0.5025, 0.0819], ["Ge", 0.7491, 0.757, 0.0828], ["Ge", 0.3652, 0.1309, 0.0367], ["Ge", 0.3812, 0.6254, 0.0352], ["Ge", 0.8672, 0.1281, 0.0433], ["Ge", 0.8766, 0.6296, 0.04], ["Si", 0.1228, 0.384, 0.0395], ["Si", 0.1426, 0.8688, 0.0366], ["Si", 0.6287, 0.3943, 0.0395], ["Si", 0.6151, 0.8801, 0.0446], ["Si", 0.2655, 0.9869, 0.991], ["Si", 0.2457, 0.5026, 0.995], ["Si", 0.7199, 0.0211, 0.0063], ["Si", 0.756, 0.5141, 0.9952], ["Ge", 0.9518, 0.2923, 0.003], ["Ge", 0.0449, 0.7073, 0.997], ["Ge", 0.5261, 0.2426, 0.0004], ["Ge", 0.5623, 0.7126, 0.0017], ["N", 0.7455, 0.578, 0.9471], ["N", 0.9273, 0.3916, 0.529], ["O", 0.7138, 0.4326, 0.8828], ["N", 0.4173, 0.7372, 0.6241], ["O", 0.4762, 0.761, 0.8257], ["Si", 0.5531, 0.6757, 0.6217], ["Al", 0.8424, 0.1236, 0.7001], ["O", 0.9831, 0.7826, 0.9555], ["N", 0.8652, 0.7885, 0.5103], ["Si", 0.2146, 0.64, 0.8055], ["Si", 0.6492, 0.4985, 0.5622], ["Si", 0.7674, 0.1541, 0.4906], ["N", 0.6704, 0.9208, 0.8543], ["O", 0.4684, 0.706, 0.7279], ["N", 0.4702, 0.1039, 0.8303], ["N", 0.4247, 0.919, 0.6896], ["N", 0.1405, 0.4544, 0.576], ["Al", 0.3527, 0.8132, 0.7326], ["Si", 0.9483, 0.3432, 0.4801], ["N", 0.9699, 0.636, 0.5653], ["Al", 0.0349, 0.0344, 0.8498], ["Al", 0.9313, 0.3474, 0.7812], ["O", 0.2615, 0.7674, 0.4719], ["Al", 0.6543, 0.4549, 0.7742], ["N", 0.0335, 0.0241, 0.6252], ["O", 0.429, 0.1136, 0.7411], ["N", 0.5585, 0.4046, 0.5354], ["O", 0.5308, 0.0127, 0.9158], ["Al", 0.3456, 0.7205, 0.5132], ["Si", 0.1144, 0.1006, 0.7049], ["N", 0.3514, 0.9276, 0.7802], ["Si", 0.8691, 0.5269, 0.5522], ["O", 0.2439, 0.7477, 0.8383], ["Al", 0.2966, 0.1345, 0.5453], ["N", 0.4879, 0.1655, 0.6722], ["Si", 0.1559, 0.506, 0.9274], ["Si", 0.8299, 0.3028, 0.5625], ["O", 0.0088, 0.1804, 0.6792], ["N", 0.6405, 0.1279, 0.9826], ["N", 0.7759, 0.4335, 0.5825], ["N", 0.9091, 0.7467, 0.7435], ["Al", 0.5938, 0.1278, 0.6333], ["N", 0.4684, 0.4931, 0.8929], ["O", 0.7031, 0.0735, 0.794], ["Si", 0.1923, 0.0213, 0.6257], ["N", 0.1833, 0.0134, 0.9478], ["N", 0.324, 0.4407, 0.5088], ["N", 0.68, 0.1887, 0.4477], ["N", 0.2483, 0.6627, 0.5611], ["O", 0.5424, 0.0079, 0.4815], ["O", 0.8614, 0.299, 0.9], ["N", 0.2577, 0.886, 0.6179], ["O", 0.013, 0.2096, 0.956], ["N", 0.7215, 0.2227, 0.5338], ["Si", 0.1259, 0.6973, 0.6766], ["N", 0.0248, 0.4311, 0.917], ["N", 0.0369, 0.988, 0.7309], ["N", 0.8761, 0.4, 0.4386], ["Si", 0.8773, 0.8719, 0.9443], ["O", 0.0776, 0.6325, 0.7919], ["O", 0.7902, 0.798, 0.9148], ["O", 0.5553, 0.5575, 0.5934], ["Al", 0.2259, 0.3295, 0.4903], ["Si", 0.4025, 0.3731, 0.921], ["O", 0.1312, 0.9347, 0.8737], ["N", 0.0768, 0.6065, 0.4412], ["N", 0.9086, 0.9776, 0.8185], ["Si", 0.9523, 0.1572, 0.6314], ["O", 0.7936, 0.9234, 0.9794], ["O", 0.6504, 0.9549, 0.5562], ["O", 0.0776, 0.6079, 0.7129], ["O", 0.0823, 0.1068, 0.8049], ["N", 0.6394, 0.2981, 0.7545], ["O", 0.6017, 0.6345, 0.6658], ["Al", 0.6868, 0.9423, 0.6861], ["N", 0.6841, 0.6, 0.7462], ["Si", 0.9588, 0.868, 0.7117], ["Si", 0.943, 0.904, 0.6387], ["N", 0.0536, 0.1578, 0.8874], ["O", 0.6525, 0.7566, 0.5998], ["Si", 0.9425, 0.791, 0.556], ["Al", 0.5932, 0.1593, 0.9311], ["O", 0.0861, 0.3558, 0.4692], ["O", 0.6814, 0.802, 0.716], ["N", 0.4915, 0.2795, 0.9475], ["N", 0.7769, 0.0026, 0.4908], ["O", 0.3516, 0.8704, 0.9053], ["O", 0.7371, 0.6552, 0.4527], ["Si", 0.3877, 0.0656, 0.6907], ["Si", 0.466, 0.477, 0.5016], ["O", 0.9024, 0.2039, 0.4817], ["O", 0.0789, 0.334, 0.7958], ["N", 0.0171, 0.8058, 0.6696], ["Si", 0.0056, 0.2844, 0.9089], ["Al", 0.5844, 0.0517, 0.863], ["N", 0.2804, 0.4289, 0.9508], ["N", 0.0694, 0.8659, 0.5479], ["O", 0.2468, 0.1143, 0.594], ["Al", 0.5639, 0.1888, 0.7208], ["N", 0.7986, 0.3051, 0.8172], ["Si", 0.4662, 0.892, 0.9353], ["Si", 0.9955, 0.6136, 0.7522], ["Si", 0.6841, 0.7025, 0.9246], ["N", 0.2346, 0.0703, 0.6749], ["N", 0.8764, 0.1927, 0.7526], ["N", 0.8542, 0.9491, 0.6829], ["Si", 0.5951, 0.5133, 0.8683], ["N", 0.3402, 0.3177, 0.8765], ["Al", 0.9645, 0.0587, 0.7745], ["Si", 0.5932, 0.6731, 0.712], ["Si", 0.7404, 0.7037, 0.4993], ["O", 0.3942, 0.9268, 0.9771], ["O", 0.5897, 0.2347, 0.5967], ["O", 0.5192, 0.4416, 0.4569], ["N", 0.7398, 0.5892, 0.5319], ["N", 0.6484, 0.975, 0.6342], ["Al", 0.6207, 0.7785, 0.8381], ["N", 0.1413, 0.5959, 0.9713], ["O", 0.5975, 0.5012, 0.8201], ["O", 0.4457, 0.186, 0.5367], ["Si", 0.3418, 0.8286, 0.658], ["Si", 0.7437, 0.2104, 0.78], ["Al", 0.2756, 0.5024, 0.5545], ["Si", 0.3491, 0.8055, 0.81], ["N", 0.2938, 0.1919, 0.8039], ["Si", 0.1094, 0.5997, 0.5871], ["Si", 0.0529, 0.0799, 0.9319], ["O", 0.4662, 0.6211, 0.5057], ["Si", 0.7639, 0.9558, 0.8179], ["O", 0.1592, 0.1946, 0.7384], ["O", 0.685, 0.0829, 0.7126], ["O", 0.3885, 0.8337, 0.5462], ["N", 0.1326, 0.6303, 0.6334], ["O", 0.2409, 0.0229, 0.5126], ["N", 0.0294, 0.9704, 0.4728], ["Si", 0.3217, 0.7836, 0.5858], ["Si", 0.5673, 0.2545, 0.5497], ["O", 0.296, 0.7145, 0.7723], ["Si", 0.2451, 0.9692, 0.9001], ["N", 0.861, 0.8631, 0.5961], ["Si", 0.1588, 0.2194, 0.7865], ["Si", 0.388, 0.0731, 0.7886], ["O", 0.9395, 0.9914, 0.9266], ["O", 0.285, 0.5183, 0.8124], ["Si", 0.7041, 0.8915, 0.5971], ["Al", 0.8482, 0.4509, 0.9267], ["O", 0.2994, 0.249, 0.454], ["Si", 0.1237, 0.946, 0.5124], ["O", 0.6484, 0.6588, 0.8759], ["N", 0.5601, 0.7728, 0.9457], ["O", 0.8151, 0.1662, 0.6486], ["O", 0.1827, 0.2456, 0.5329], ["Si", 0.6446, 0.9397, 0.5085], ["Si", 0.7509, 0.2926, 0.8662], ["Al", 0.072, 0.3189, 0.5623], ["N", 0.2516, 0.7655, 0.6923], ["N", 0.6615, 0.1851, 0.882], ["N", 0.8456, 0.3946, 0.9795], ["O", 0.6315, 0.7999, 0.4981], ["Al", 0.3239, 0.4775, 0.8604], ["O", 0.7264, 0.8051, 0.7948], ["O", 0.8697, 0.8594, 0.4315], ["Si", 0.3531, 0.188, 0.8517], ["N", 0.9499, 0.2394, 0.5882], ["Si", 0.7619, 0.7314, 0.7532], ["Si", 0.8895, 0.9057, 0.4779], ["O", 0.3016, 0.089, 0.8831], ["O", 0.2098, 0.5525, 0.8864], ["O", 0.916, 0.4934, 0.761]]}, "structure_after_r2scan": {"lattice_angstrom": [[11.229, 0.0, 0.0], [0.0, 11.229, 0.0], [0.0, 0.0, 33.408]], "sites_fractional": [["Ge", 0.0482, 0.0313, 0.4234], ["Ge", 0.2077, 0.1968, 0.4149], ["Ge", 0.9897, 0.491, 0.4146], ["Ge", 0.1836, 0.7061, 0.4294], ["Ge", 0.5605, 0.0624, 0.4327], ["Ge", 0.7665, 0.2797, 0.4146], ["Ge", 0.5, 0.4941, 0.4109], ["Ge", 0.7582, 0.7477, 0.413], ["Ge", 0.3848, 0.1168, 0.3822], ["Ge", 0.3536, 0.6312, 0.3826], ["Ge", 0.8843, 0.1227, 0.3806], ["Ge", 0.8755, 0.6211, 0.3709], ["Si", 0.1235, 0.3642, 0.3763], ["Si", 0.1278, 0.8723, 0.3818], ["Si", 0.6329, 0.3798, 0.3711], ["Si", 0.6251, 0.8905, 0.3831], ["Si", 0.2557, 0.9911, 0.3387], ["Si", 0.2473, 0.494, 0.3376], ["Si", 0.7521, 0.0001, 0.3387], ["Si", 0.7505, 0.5021, 0.3319], ["Ge", 0.9989, 0.2477, 0.3349], ["Ge", 0.0058, 0.7571, 0.3361], ["Ge", 0.4971, 0.248, 0.3365], ["Ge", 0.4979, 0.7571, 0.3404], ["Ge", 0.1264, 0.1236, 0.2941], ["Ge", 0.3736, 0.3764, 0.2941], ["Ge", 0.1264, 0.6236, 0.2941], ["Ge", 0.3736, 0.8764, 0.2941], ["Ge", 0.6264, 0.1236, 0.2941], ["Ge", 0.8736, 0.3764, 0.2941], ["Ge", 0.6264, 0.6236, 0.2941], ["Ge", 0.8736, 0.8764, 0.2941], ["Ge", 0.0014, 0.9986, 0.2512], ["Ge", 0.2486, 0.2514, 0.2512], ["Ge", 0.0014, 0.4986, 0.2512], ["Ge", 0.2486, 0.7514, 0.2512], ["Ge", 0.5014, 0.9986, 0.2512], ["Ge", 0.7486, 0.2514, 0.2512], ["Ge", 0.5014, 0.4986, 0.2512], ["Ge", 0.7486, 0.7514, 0.2512], ["Ge", 0.3736, 0.1236, 0.2091], ["Ge", 0.3736, 0.6236, 0.2091], ["Ge", 0.8736, 0.1236, 0.2091], ["Ge", 0.8736, 0.6236, 0.2091], ["Si", 0.1264, 0.3764, 0.2091], ["Si", 0.1264, 0.8764, 0.2091], ["Si", 0.6264, 0.3764, 0.2091], ["Si", 0.6264, 0.8764, 0.2091], ["Si", 0.2486, 0.9986, 0.1681], ["Si", 0.2486, 0.4986, 0.1681], ["Si", 0.7486, 0.9986, 0.1681], ["Si", 0.7486, 0.4986, 0.1681], ["Ge", 0.0014, 0.2514, 0.1681], ["Ge", 0.0014, 0.7514, 0.1681], ["Ge", 0.5014, 0.2514, 0.1681], ["Ge", 0.5014, 0.7514, 0.1681], ["Ge", 0.1264, 0.1236, 0.126], ["Ge", 0.3736, 0.3764, 0.126], ["Ge", 0.1264, 0.6236, 0.126], ["Ge", 0.3736, 0.8764, 0.126], ["Ge", 0.6264, 0.1236, 0.126], ["Ge", 0.8736, 0.3764, 0.126], ["Ge", 0.6264, 0.6236, 0.126], ["Ge", 0.8736, 0.8764, 0.126], ["Ge", 0.0047, 0.9959, 0.0809], ["Ge", 0.2438, 0.2514, 0.0816], ["Ge", 0.9975, 0.502, 0.0839], ["Ge", 0.2541, 0.7479, 0.0823], ["Ge", 0.4852, 0.0085, 0.0842], ["Ge", 0.7448, 0.2578, 0.0835], ["Ge", 0.4996, 0.5006, 0.0827], ["Ge", 0.7483, 0.7543, 0.0832], ["Ge", 0.3635, 0.1279, 0.0359], ["Ge", 0.3716, 0.6156, 0.0369], ["Ge", 0.8674, 0.1258, 0.0428], ["Ge", 0.8734, 0.6268, 0.0407], ["Si", 0.1202, 0.3801, 0.0413], ["Si", 0.1341, 0.865, 0.038], ["Si", 0.6254, 0.3875, 0.04], ["Si", 0.6183, 0.8892, 0.0475], ["Si", 0.2561, 0.9794, 0.9937], ["Si", 0.2352, 0.4968, 0.9965], ["Si", 0.7178, 0.0242, 0.0063], ["Si", 0.7569, 0.503, 0.9981], ["Ge", 0.9529, 0.2896, 0.0044], ["Ge", 0.0376, 0.7054, 0.9986], ["Ge", 0.5226, 0.2402, 0.0001], ["Ge", 0.4954, 0.7716, 0.003], ["N", 0.7309, 0.5741, 0.9521], ["N", 0.9078, 0.3875, 0.531], ["O", 0.7048, 0.4345, 0.8858], ["N", 0.3955, 0.7336, 0.6255], ["O", 0.4552, 0.7606, 0.8286], ["Si", 0.5309, 0.6705, 0.6229], ["Al", 0.8216, 0.1184, 0.7021], ["O", 0.9724, 0.7763, 0.9569], ["N", 0.8471, 0.7828, 0.5115], ["Si", 0.1952, 0.6388, 0.8071], ["Si", 0.6274, 0.4943, 0.5633], ["Si", 0.752, 0.1499, 0.4917], ["N", 0.6527, 0.9203, 0.8573], ["O", 0.4478, 0.7054, 0.7304], ["N", 0.4521, 0.1096, 0.829], ["N", 0.3983, 0.9168, 0.6914], ["N", 0.1218, 0.449, 0.5782], ["Al", 0.3319, 0.8116, 0.7335], ["Si", 0.9321, 0.3397, 0.4821], ["N", 0.9493, 0.6313, 0.5673], ["Al", 0.0198, 0.03, 0.851], ["Al", 0.9125, 0.3472, 0.7827], ["O", 0.2503, 0.7631, 0.4728], ["Al", 0.6344, 0.4525, 0.7757], ["N", 0.0105, 0.0209, 0.6276], ["O", 0.4047, 0.1133, 0.7417], ["N", 0.5383, 0.3988, 0.5368], ["O", 0.5121, 0.0116, 0.9206], ["Al", 0.3307, 0.7144, 0.5143], ["Si", 0.0917, 0.0972, 0.706], ["N", 0.331, 0.9269, 0.7819], ["Si", 0.8474, 0.5226, 0.5539], ["O", 0.2234, 0.7476, 0.8398], ["Al", 0.2767, 0.1311, 0.5478], ["N", 0.4726, 0.1599, 0.6735], ["Si", 0.1453, 0.5027, 0.9291], ["Si", 0.8085, 0.2987, 0.5638], ["O", 0.9819, 0.175, 0.6814], ["N", 0.6371, 0.1278, 0.982], ["N", 0.754, 0.4296, 0.5838], ["N", 0.8879, 0.7444, 0.7457], ["Al", 0.5818, 0.1254, 0.6348], ["N", 0.4559, 0.4892, 0.8953], ["O", 0.6856, 0.0742, 0.8021], ["Si", 0.1695, 0.0189, 0.627], ["N", 0.1776, 0.0099, 0.9496], ["N", 0.3038, 0.4358, 0.5098], ["N", 0.6692, 0.1847, 0.4483], ["N", 0.2277, 0.6574, 0.5633], ["O", 0.5291, 0.0079, 0.4823], ["O", 0.8505, 0.296, 0.9015], ["N", 0.2365, 0.8835, 0.6192], ["O", 0.0097, 0.2085, 0.9573], ["N", 0.7027, 0.218, 0.5348], ["Si", 0.1034, 0.6931, 0.6779], ["N", 0.0145, 0.4278, 0.9183], ["N", 0.0185, 0.9827, 0.7328], ["N", 0.8642, 0.3969, 0.4401], ["Si", 0.8674, 0.867, 0.9466], ["O", 0.0575, 0.6297, 0.7943], ["O", 0.7763, 0.7935, 0.9182], ["O", 0.5333, 0.5523, 0.5949], ["Al", 0.2076, 0.3214, 0.4926], ["Si", 0.3901, 0.3678, 0.922], ["O", 0.114, 0.9319, 0.8769], ["N", 0.0721, 0.6009, 0.4426], ["N", 0.8947, 0.9678, 0.8204], ["Si", 0.9271, 0.1532, 0.633], ["O", 0.7848, 0.9146, 0.9828], ["O", 0.6312, 0.9497, 0.5575], ["O", 0.0583, 0.6069, 0.7155], ["O", 0.0614, 0.1054, 0.8067], ["N", 0.6188, 0.2934, 0.7574], ["O", 0.5785, 0.6318, 0.6676], ["Al", 0.6667, 0.9385, 0.6876], ["N", 0.6616, 0.5975, 0.748], ["Si", 0.9381, 0.8643, 0.7134], ["Si", 0.9209, 0.8997, 0.6402], ["N", 0.0404, 0.1528, 0.8889], ["O", 0.6302, 0.752, 0.6015], ["Si", 0.9213, 0.7861, 0.5577], ["Al", 0.5799, 0.1524, 0.9301], ["O", 0.07, 0.3544, 0.4716], ["O", 0.6597, 0.7998, 0.7183], ["N", 0.4811, 0.2748, 0.9481], ["N", 0.7619, 0.9983, 0.4928], ["O", 0.3358, 0.8651, 0.9063], ["O", 0.72, 0.6506, 0.4535], ["Si", 0.3667, 0.0649, 0.6912], ["Si", 0.4463, 0.4695, 0.5027], ["O", 0.8873, 0.2005, 0.4838], ["O", 0.0586, 0.3331, 0.798], ["N", 0.9967, 0.8021, 0.6713], ["Si", 0.9952, 0.2809, 0.9098], ["Al", 0.5877, 0.0679, 0.8513], ["N", 0.2693, 0.4241, 0.9525], ["N", 0.0481, 0.8617, 0.5506], ["O", 0.2252, 0.1132, 0.5964], ["Al", 0.5438, 0.1847, 0.7224], ["N", 0.7834, 0.3056, 0.8188], ["Si", 0.4538, 0.8889, 0.9334], ["Si", 0.9753, 0.6123, 0.7542], ["Si", 0.6715, 0.6972, 0.9285], ["N", 0.2121, 0.0694, 0.6763], ["N", 0.856, 0.1862, 0.7551], ["N", 0.8337, 0.9449, 0.6851], ["Si", 0.5823, 0.5114, 0.871], ["N", 0.323, 0.3157, 0.8781], ["Al", 0.946, 0.053, 0.7761], ["Si", 0.5712, 0.671, 0.7136], ["Si", 0.7213, 0.6994, 0.5002], ["O", 0.3828, 0.8979, 0.98], ["O", 0.5756, 0.2315, 0.5982], ["O", 0.4971, 0.4309, 0.4576], ["N", 0.7189, 0.5862, 0.5335], ["N", 0.6269, 0.9694, 0.6362], ["Al", 0.5996, 0.778, 0.8411], ["N", 0.1313, 0.5905, 0.9737], ["O", 0.5857, 0.4991, 0.8229], ["O", 0.4258, 0.1808, 0.5398], ["Si", 0.3206, 0.8258, 0.6586], ["Si", 0.7256, 0.2094, 0.7822], ["Al", 0.2545, 0.4976, 0.5551], ["Si", 0.3289, 0.8046, 0.8112], ["N", 0.2709, 0.1904, 0.8051], ["Si", 0.0892, 0.5942, 0.5881], ["Si", 0.0455, 0.0762, 0.9334], ["O", 0.4497, 0.6136, 0.5069], ["Si", 0.7515, 0.9419, 0.8209], ["O", 0.1337, 0.1927, 0.7397], ["O", 0.6647, 0.076, 0.7167], ["O", 0.3705, 0.8273, 0.5476], ["N", 0.1022, 0.6218, 0.6355], ["O", 0.2231, 0.0154, 0.5168], ["N", 0.0138, 0.9674, 0.4751], ["Si", 0.3009, 0.7802, 0.5868], ["Si", 0.5489, 0.2493, 0.5512], ["O", 0.2753, 0.7136, 0.7738], ["Si", 0.2322, 0.9666, 0.9009], ["N", 0.839, 0.8574, 0.5981], ["Si", 0.1365, 0.218, 0.7876], ["Si", 0.3652, 0.0739, 0.7887], ["O", 0.9298, 0.9894, 0.9314], ["O", 0.2673, 0.518, 0.8148], ["Si", 0.6821, 0.8865, 0.5986], ["Al", 0.8378, 0.4475, 0.928], ["O", 0.2821, 0.2337, 0.4588], ["Si", 0.104, 0.9423, 0.5155], ["O", 0.632, 0.6576, 0.8798], ["N", 0.5453, 0.7711, 0.9483], ["O", 0.7889, 0.1614, 0.6507], ["O", 0.161, 0.2398, 0.5352], ["Si", 0.6285, 0.9363, 0.5095], ["Si", 0.7395, 0.2946, 0.8677], ["Al", 0.0505, 0.3148, 0.564], ["N", 0.2315, 0.7585, 0.6929], ["N", 0.6483, 0.1873, 0.882], ["N", 0.8453, 0.3898, 0.9809], ["O", 0.6134, 0.7968, 0.4988], ["Al", 0.3112, 0.4768, 0.8621], ["O", 0.708, 0.801, 0.7974], ["O", 0.8584, 0.8541, 0.4335], ["Si", 0.3353, 0.1878, 0.852], ["N", 0.9276, 0.2366, 0.5905], ["Si", 0.7406, 0.7277, 0.7545], ["Si", 0.8739, 0.9016, 0.4797], ["O", 0.289, 0.0844, 0.8831], ["O", 0.2011, 0.5543, 0.8894], ["O", 0.8952, 0.4928, 0.7632]]}, "definitions": "The barrier for holes is the channel's valence edge less the insulator's, and that for electrons is the insulator's conduction edge less the channel's. By our own rule, the glass's valence edge passes over one filled level for every 20 anions, which in oxides usually puts it 0.2 to 0.7 eV under the highest, and with nitrogen can put it further. Its conduction edge passes over up to as many empty levels that are spread over fewer than ten atoms.", "notes_on_the_results": {"why_null": "Most of this design's stacks have no gap, so charge can cross their interfaces and pin the line-up. The mean barriers are left null, as are those of each stack with no gap."}, "run_times": ["r²SCAN and HSE06 on the channel's crystal in our DFT code (8 atoms): 227 s on 16 vCPUs (AMD EPYC).", "melt, quench and vibrations of the glass with PET-MAD, 6 runs (124 atoms): 2,562 to 3,800 s each on 4 vCPUs (AMD EPYC).", "r²SCAN relaxation of the glass in our DFT code, 6 runs (124 atoms): 82 to 322 s each on 16 vCPUs (AMD EPYC, Intel Xeon).", "levels of the glass in our DFT code, once with HSE06 and twice with dielectric-dependent PBE0, 6 runs (124 atoms): 240 to 288 s each on 16 vCPUs (AMD EPYC).", "melt and quench of the insulator on the channel with PET-MAD, 10 runs (257 atoms): 611 to 1,524 s each on 16 vCPUs (AMD EPYC, Intel Xeon).", "r²SCAN relaxation of the stack in our DFT code, 10 runs (257 atoms): 231 to 495 s each on 16 vCPUs (AMD EPYC, Intel Xeon)."]}